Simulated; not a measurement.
{"formula": "BPSe4", "space_group": "I-4", "property": "band gap under pressure", "method": {"name": "r²SCAN, from cells of slightly less and more volume with the shape and atoms relaxed, at 0 K", "program": "dft", "known_error": "In our tests of r²SCAN on nine mostly stiff crystals without moments, the gap's dE/d ln V was on average 1.0 eV from the measured one and its dE/dP 7 meV per GPa, though a soft crystal's error per GPa can be many times that."}, "notes": ["The remaining notes are on the crystal's structure and ground state.", "The gap in r²SCAN is typically 20 to 30% too narrow, by our tests."], "caution": "Some of these results are doubtful; see the notes after them.", "values": {"gap_slope_with_pressure_meV_per_GPa": null, "gap_slope_with_log_volume_eV": null, "least_direct_gap_slope_with_log_volume_eV": -0.58, "hydrostatic_bulk_modulus_GPa": 31.3}, "structure": {"cell": {"a": 5.707, "c": 8.546}, "sites": [["B", "2a", 0, 0, 0], ["P", "2c", 0, 0.5, 0.25], ["Se", "8g", 0.2113, 0.234, 0.1181]], "relaxed_in": "r²SCAN", "starting_structure": "a calculated one from the Open Quantum Materials Database"}, "ground_state": {"method": "r²SCAN", "program": "dft", "energy_above_hull_meV_per_atom": 22, "band_gap_eV": 1.5, "magnetic_order": "none"}, "notes_on_the_results": {"notes": ["With 2% less and more volume (steps of 0.02 in ln V), and the shape and atoms relaxed, the pressure changes by +0.65 and −0.61 GPa, which is a bulk modulus of 31.3 GPa. Each 1% of volume changes a by 0.46% and c by 0.08%.", "The r²SCAN gap changes by −48 meV when squeezed and by +39 meV when stretched. Those make no single slope. The squeezed side alone gives a dE/d ln V of 2.39 eV and the stretched side 1.97, and neither counts as a result.", "The least direct gap changes by +10 meV when squeezed and by −14 meV when stretched, so its dE/d ln V is −0.58 eV and its dE/dP is 18.6 meV per GPa.", "A slope of under 1 eV in the volume is within the method's error, so even its sign is unsure."]}, "run_times": {"this_property": ["r²SCAN relaxation in a fixed cell, 7 runs (6 atoms, 300 k-points): from 13 s (1 step) to 23 s (3 steps) on 4 vCPUs (AMD EPYC), summing to 2.1 min.", "r²SCAN single point with band energies, 3 runs (6 atoms, 4×4×4 k-mesh, bands at 45 k-points): 9 to 10 s each on 4 vCPUs (AMD EPYC), summing to 28 s.", "Together these used 10 vCPU-minutes."]}}